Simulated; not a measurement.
{"formula": "Cs2HgTeBr6", "space_group": "Fm-3m", "property": "orbital make-up of the electronic states", "method": {"name": "r²SCAN+rVV10, with Löwdin's projections of the states", "program": "our DFT code", "known_error": "In our tests on 61 crystals, our DFT code and VASP agreed within 0.05 eV on a centre and 1 point on a share nine times in ten, but another choice of orbitals often changes a share by 10 to 60% of itself, and typically moves a centre by 0.1 eV, or by 0.3 for an early metal's d and 0.7 for a metal's p."}, "notes": ["Our DFT code projects the states on free atoms' orbitals, made orthogonal by Löwdin's method, and our own script averages over energy, so counts and shares are approximate.", "A shell's centre is the mean energy of the middle 80% of its filled states, over all its element's atoms, and its marks are the means around their 10% and 90% points. Its count includes its share of the bonds, so a formally empty shell has one too.", "Energies are from the Fermi level, and states are counted down to −17 eV. A shell may have gaps between its marks, so its centre is a mean and needn't be a level. Weight in a distant band can pull a mark far out, and the centre too.", "Densities of states are of both spins, and are converged to about 5%, except beside narrow peaks and in dips. Those at the Fermi level are averaged over about 0.1 eV, so beside a steep edge they take in its tail.", "The empty d shell of Cs isn't projected on, though those of Ca, Sr and Ba are. So the other atoms' figures take in part of that weight, and can read up to about a fifth higher than they would beside one of those three.", "The rest of the states lies in shells that aren't named, such as most elements' outer s, or in no orbital, as between the atoms. Most metals' empty p shells aren't projected on, so their neighbours' counts and shares take in part of that weight.", "These states are calculated without spin–orbit coupling, which would split Br 4p, Cs 5p, Hg 5d and Te 5p."], "values": {"filled_shells": {"Cs 5p": {"electrons_per_atom": 6.0, "centre_eV": -9.3, "lower_mark_eV": -9.3, "upper_mark_eV": -9.3}, "Hg 5d": {"electrons_per_atom": 10.0, "centre_eV": -6.97, "lower_mark_eV": -7.4, "upper_mark_eV": -5.9}, "Te 5s": {"electrons_per_atom": 2.0, "centre_eV": -12.41, "lower_mark_eV": -16.6, "upper_mark_eV": -5.1}, "Te 5p": {"electrons_per_atom": 3.2, "centre_eV": null, "lower_mark_eV": null, "upper_mark_eV": -1.2}, "Br 4p": {"electrons_per_atom": 5.5, "centre_eV": -3.75, "lower_mark_eV": -6.0, "upper_mark_eV": -2.9}}, "states_at_the_fermi_level_per_eV_per_atom": 0.033, "mean_states_per_eV_per_atom_in_ranges_from_the_fermi_level": {"−1.5 to 0 eV": 0.11, "−0.3 to 0 eV": 0.015, "0 to 0.3 eV": 0.15, "0 to 1.5 eV": 0.28}, "shares_at_the_fermi_level_percent": {"Te 5p": 52, "Br 4p": 34, "the rest": 14}, "states_at_the_fermi_level_per_eV_per_atom_of_its_element": {"Hg 5d": 0.001, "Te 5s": 0.0, "Te 5p": 0.17, "Br 4p": 0.018}}, "structure": {"cell": {"a": 11.401}, "sites": [["Cs", "8c", 0.25, 0.25, 0.25], ["Hg", "4a", 0, 0, 0], ["Te", "4b", 0.5, 0.5, 0.5], ["Br", "24e", 0.2557, 0, 0]], "relaxed_in": "r²SCAN+rVV10", "starting_structure": "a calculated one from the Open Quantum Materials Database"}, "ground_state": {"method": "r²SCAN+rVV10", "program": "our DFT code", "energy_above_hull_meV_per_atom": 95, "magnetic_order": "none"}, "notes_on_the_results": {"notes": ["Part of Te 5p lies far down, among the s bands, which pull its lower mark down to −11.4 eV, and can pull its centre too, which comes out at −5.48 eV, so neither is given as a value.", "Within 1.5 eV of the Fermi level the density of states, per eV and atom and averaged over about 0.1 eV, is highest (0.50) at +0.50 eV. It stays above half of that from +0.23 to +1.13 eV. Within 1.5 eV of the Fermi level it is lowest (0.013) at −0.15 eV."]}, "run_times": {"this_property": ["Our DFT code, r²SCAN+rVV10 single point with density of states (10 atoms, 6×6×6 k-mesh, 10×10×10 k-mesh for the density of states): 20 s on 16 vCPUs (Intel Xeon)."]}}